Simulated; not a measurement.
{"step": "RuO3* → RuO2* + O*", "covered_by": "I*, 6 in the cell, or 5.9 a nm²", "face": "Ru(0001)", "about": "Part of a network of reactions for the thermal atomic layer deposition of Ru on itself. The slab was cut from the crystal at rev-vdW-DF2's lattice (a = 2.711, c = 4.276 Å), and is 6.4 Å thick, with its lowest 50% of atoms held. In rev-vdW-DF2's tests of this slab with Cl, CO and an adatom, a finer k-mesh than the energies' moved an energy of adsorption by up to 0.01 eV (0.5%), a wider cell (where the site was the same) by 0.01 eV (0.6%), and more held layers by 0.07 eV (3.3%), where the percentages are of those energies' mean size.", "method": "Plane-wave PAW DFT in our DFT code. rev-vdW-DF2 made the structures and vibrations, from starts that learned potentials proposed, and r²SCAN+rVV10, optB88-vdW and RPBE are single points on those structures. optB88-vdW is close kin to rev-vdW-DF2, so their agreement shows little. RPBE has no dispersion, so it binds large fragments too weakly, to the slab and to each other. A star marks what is adsorbed. Energies are electronic, with no zero-point energy unless they say so. PET-MAD ran with D3 dispersion. The slab is Ru64, with its lowest 32 atoms held, in a cell of 1.02 nm² by 22.5 Å, with a dipole correction. Its k-mesh is 2×2 shifted for structures and 3×3 shifted for energies, which are extrapolated from a Gaussian smearing of 0.2 eV. Each energy had a search for lower electronic states. rev-vdW-DF2's also tested for a magnet, and the other methods have spin only where it found one. In a bond or a structure the slab's atoms are marked (s) and the layer's (l), and z is from the slab's highest atom under the layer alone. Atoms count as bonded within 1.22 times the sum of their covalent radii plus 0.1 Å, and hollows of different stacking aren't told apart. Wavenumbers are with the slab held still, so by the reduced mass the stretch of a bond to one of its atoms is too low, by up to about half where that atom is much the lighter. The layer is held still too, so the stretch of a heavy atom's bond to one of its light atoms can be several times too low. The layer's copies are spectators, and whatever the equation names is added to them. Every structure has that same count, which stay whole on the slab but are arranged anew, and its energy is taken against the layer alone, as its own search arranged it, which needn't be the lowest way. What is added can squeeze the spectators into the rest of a small cell, which can cost more than on a wide face at this coverage. Only a metal atom that is added, bare or in a complex, may bond to spectators, and not if one of its ligands is their like. Any other bond to one counts as another species, and so as another step. Whether such a layer would form, or last at a process's temperature, isn't tested here. Each reactant and product is at its lowest found, in a cell of its own with the whole layer.", "the_layer_alone_in_rev-vdW-DF2": {"copies_by_their_bonds": {"I to 3 Ru": 6}}, "search": "The learned potential PET-MAD began 18 scans and 40 guesses with the bonds half made, tried tops in 64 further arrangements of the spectators, and refined the lowest. DFT tried 3 of its lowest paths, and a lower one may exist. Moves between sites, of the spectators too, are taken to be faster than the step.", "known_errors": ["Against 15 barriers of small molecules on Ru, Rh, Ir and NiAl, derived from measurements (three are those of functionals that match molecular beams, one of them RPBE), the mean absolute error was 0.41 eV (46% of the mean size) in rev-vdW-DF2, 0.50 (55%) in r²SCAN+rVV10, 0.35 (39%) in optB88-vdW and 0.16 (18%) in RPBE. On average rev-vdW-DF2 put the 7 from the gas 0.56 eV (77%) too low, the 5 splittings on the surface 0.29 eV (31%) too low and the 3 recombinations 0.28 eV (22%) too high. In rev-vdW-DF2, 29 differences between them of over 0.2 eV (0.87 on average) were 58% off, and 86% had the right sign. So rev-vdW-DF2 missed our pass mark (0.2 eV and 25%, with differences under 50% off and 85% right in sign). RPBE met it. Trends between faces are barely tested. No measured case had a halogen, a precursor or a large ligand, or was on Mo or a silicide.", "In all 26 whole reactions that were checked against tabulated enthalpies (of metal halides, carbonyls and RuO₄), all four methods put the way from the gaseous precursor to the film too far uphill, by a mean 1.6 to 1.9 eV a molecule (47% to 57% of the mean size). Their spread doesn't show this error, and how it's shared among the steps is unknown.", "That check is of clean faces. Among spectators only two values were checked, water's binding among O on Ru and CO's barrier to burning among O on Rh (with 0.44 of a layer, against the measured 0.5), and the mean absolute error was 0.18 eV (20% of the mean size) in rev-vdW-DF2, 0.33 (37%) in r²SCAN+rVV10, 0.18 (21%) in optB88-vdW and 0.27 (30%) in RPBE. These are too few for a pass.", "A lower arrangement may exist. A fragment that is no step's reactant has seldom had such a start.", "Of 161 random states and tops on covered faces, a search twice as long from another seed found one lower by over 0.1 eV for 29 (18%), by 1.12 eV at most, and only a higher one for 25. It found one for 1 of the 2 that had none.", "In 14 random cases with no spin in the narrower cells, VASP's r²SCAN+rVV10 gave the saddles' heights over their two ends within 0.008 eV of this program's on average (1.0% of their mean size), and 0.04 eV at worst."], "outcome": "The top is a saddle that was converged on DFT's forces, with a negative curvature along its mode. DFT relaxations from its two sides gave the structures before and after it. Those could stop at 0.05 eV/Å, so either may be a shelf and no true minimum.", "top_above_the_reactants_eV": {"covered": {"rev-vdW-DF2": 0.1, "r²SCAN+rVV10": 0.0, "optB88-vdW": 0.09, "RPBE": 0.19, "range": "0.19 eV, of values near zero (0.10 eV without RPBE)"}, "clean": {"rev-vdW-DF2": 0.35, "r²SCAN+rVV10": 0.37, "optB88-vdW": 0.34, "RPBE": 0.48}}, "top_above_the_free_molecule_eV": {"covered": {"rev-vdW-DF2": -2.8, "r²SCAN+rVV10": -3.23, "optB88-vdW": -2.83, "RPBE": -1.0, "range": "2.23 eV, 90% of their mean size (0.43 eV without RPBE)", "signs": "agree"}, "clean": {"rev-vdW-DF2": -4.58, "r²SCAN+rVV10": -5.23, "optB88-vdW": -4.53, "RPBE": -3.08}}, "top_above_the_products_eV": {"covered": {"rev-vdW-DF2": 1.23, "r²SCAN+rVV10": 1.38, "optB88-vdW": 1.21, "RPBE": 1.13, "range": "0.25 eV, 20% of their mean size (0.17 eV without RPBE)"}, "clean": {"rev-vdW-DF2": 1.1, "r²SCAN+rVV10": 1.21, "optB88-vdW": 1.1, "RPBE": 0.88}}, "reaction_energy_eV": {"covered": {"rev-vdW-DF2": -1.13, "r²SCAN+rVV10": -1.39, "optB88-vdW": -1.13, "RPBE": -0.94, "range": "0.45 eV, 39% of their mean size (0.26 eV without RPBE)", "signs": "agree"}, "clean": {"rev-vdW-DF2": -0.76, "r²SCAN+rVV10": -0.84, "optB88-vdW": -0.76, "RPBE": -0.4}}, "rise_of_the_top_from_the_clean_face_eV": {"rev-vdW-DF2": 1.78, "r²SCAN+rVV10": 2.0, "optB88-vdW": 1.7, "RPBE": 2.08, "range": "0.38 eV, 20% of their mean size (0.30 eV without RPBE)", "signs": "agree"}, "rates": {"about": "By transition-state theory, at kT/h over the highest in free energy of the top and the two sides, with no tunnelling, diffusion or count of equivalent paths. Where two fragments meet, a constant is per site, and is to be multiplied by both coverages. The adsorbate's atoms vibrate harmonically on a rigid slab, with imaginary modes and those under 50 cm⁻¹ raised to that, which understates the entropy of what is loosely bound. They leave out the layer's own vibrations and the entropy of its arrangements.", "°C": [200, 300, 400], "forward": {"rev-vdW-DF2_zero_point_change_to_the_top_eV": -0.03, "rev-vdW-DF2_prefactor_over_the_top_at_300_°C_per_s": "1.8e+12", "log10_rate_constant_per_s": {"rev-vdW-DF2": [11.4, 11.6, 11.7], "r²SCAN+rVV10": [12.5, 12.5, 12.5], "optB88-vdW": [11.6, 11.7, 11.8], "RPBE": [10.5, 10.8, 11.1], "range": [2.0, 1.7, 1.4], "range_without_RPBE": [1.1, 0.9, 0.8]}}, "backward": {"rev-vdW-DF2_zero_point_change_to_the_top_eV": -0.03, "rev-vdW-DF2_prefactor_over_the_top_at_300_°C_per_s": "1.1e+13", "log10_rate_constant_per_s": {"rev-vdW-DF2": [0.2, 2.5, 4.1], "r²SCAN+rVV10": [-1.4, 1.1, 3.0], "optB88-vdW": [0.4, 2.7, 4.2], "RPBE": [1.3, 3.4, 4.9], "range": [2.7, 2.3, 1.9], "range_without_RPBE": [1.8, 1.6, 1.2]}}, "from_the_gas": {"about": "Of an ideal gas that is trapped at every collision, and then either leaves or takes this step, on 15 sites a nm². It assumes a free way to where the path begins, which may be a ready hole in the layer, so the real chance may be orders of magnitude lower.", "collisions_per_site_and_s_at_10_Pa": [6600.0, 6000.0, 5500.0], "log10_chance_per_collision_if_the_way_in_is_free": {"rev-vdW-DF2": [0.0, 0.0, 0.0], "r²SCAN+rVV10": [0.0, 0.0, 0.0], "optB88-vdW": [0.0, 0.0, 0.0], "RPBE": [0.0, 0.0, 0.0], "range": [0.0, 0.0, 0.0], "range_without_RPBE": [0.0, 0.0, 0.0]}}}, "in_rev-vdW-DF2": {"apart": {"RuO3*": "Ru to 3 Ru; O to 1 Ru (×2)", "RuO2*": "Ru to 3 Ru; O to 1 Ru (×2); Ru to a spectator's I (×2)", "O*": "O to 3 Ru"}, "along_the_path": {"before": {"eV_against_the_top_on_the_structures_mesh": 0.0, "parting_Ru1–O4_Å": 2.06, "bonded": "Ru to 3 Ru; O to 2 Ru (×2); Ru to a spectator's I"}, "top": {"eV_against_the_top_on_the_structures_mesh": 0.0, "parting_Ru1–O4_Å": 2.13, "bonded": "Ru to 3 Ru; O to 2 Ru (×2); Ru to a spectator's I"}, "after": {"eV_against_the_top_on_the_structures_mesh": -0.21, "parting_Ru1–O4_Å": 3.06, "bonded": "Ru to 3 Ru; O to 2 Ru; O to 3 Ru; Ru to a spectator's I"}}, "at_the_top": {"bonds_to_the_slab_Å": {"Ru1–Ru(s)": [2.47, 2.73, 3.06], "O3–Ru(s)": [2.12, 2.12], "O4–Ru(s)": [1.98, 2.06]}, "own_bonds_Å": {"Ru1–O2": 1.71, "Ru1–O3": 1.93, "Ru1–O4": 2.13}, "bader_charge_e": -1.3, "bader_charges_e": {"Ru1": 1.14, "O2": -0.68, "O3": -0.89, "O4": -0.88}, "work_function_eV": {"the_layer_alone": 4.43, "with_it": 4.99}, "wavenumbers_cm-1": "97 117 138 180 197 233 283 360 385 505 544 859", "to_the_nearest_spectators_Å": ["Ru1–I(l) 2.74", "O3–I(l) 3.10", "O4–I(l) 3.19"], "structure_Å": "Ru1 0.00 0.00 2.15; O2 -0.58 0.98 3.42; O3 0.38 -1.82 1.63; O4 -1.95 -0.49 1.45; Ru(s) -0.94 -1.43 0.03; Ru(s) 0.36 1.03 -0.07; Ru(s) 1.68 -1.40 0.01; Ru(s) -2.36 0.98 0.07; I(l) 2.62 0.62 2.63; I(l) 2.62 -3.70 2.65; I(l) -3.87 1.93 2.25"}}, "doubts": ["The barrier to getting through the layer from the gas has no estimate here, and may be what limits this step.", "Some of these results are doubtful; see the notes after them."], "notes_on_the_results": {"doubts": ["On a rigid slab the saddle has no imaginary mode, so its lowest one is left out of the rates."]}, "run_times": ["a search for a fragment's layers with the learned potential PET-MAD (74 atoms): 681 s on 16 vCPUs (AMD EPYC).", "anneals by molecular dynamics, and relaxations with a learned potential, and not DFT (70 atoms): 118 s on one shared H100.", "relaxations with a learned potential, and not DFT (70 atoms): 1 s on one shared H100.", "rev-vdW-DF2 relaxation of a slab in our DFT code, 4 runs (70 atoms): 32 to 42 s each on 16 vCPUs (AMD EPYC).", "rev-vdW-DF2 single point on a slab in our DFT code, with a search for lower electronic states, 3 runs (70 to 74 atoms): 19 to 995 s each on 16 vCPUs (AMD EPYC, Intel Xeon).", "a search for a fragment's poses with the learned potential PET-MAD (68 atoms): 134 s on 16 vCPUs (AMD EPYC).", "a search for a step's saddles with the learned potential PET-MAD, 2 runs (68 to 74 atoms): 539 to 1,913 s each on 16 vCPUs (AMD EPYC, Intel Xeon).", "a search for a fragment's poses among spectators with the learned potential PET-MAD (74 atoms): 206 s on 16 vCPUs (AMD EPYC).", "rev-vdW-DF2 search for a saddle and its ends in our DFT code, with the learned potential PET-MAD choosing the steps (74 atoms): 864 s on 16 vCPUs (AMD EPYC).", "r²SCAN+rVV10 single point on a slab in our DFT code, with a search for lower electronic states, 2 runs (70 to 74 atoms): 115 to 358 s each on 16 vCPUs (AMD EPYC, Intel Xeon).", "optB88-vdW single point on a slab in our DFT code, with a search for lower electronic states, 2 runs (70 to 74 atoms): 45 to 55 s each on 16 vCPUs (AMD EPYC).", "RPBE single point on a slab in our DFT code, with a search for lower electronic states, 2 runs (70 to 74 atoms): 43 to 63 s each on 16 vCPUs (AMD EPYC, Intel Xeon).", "rev-vdW-DF2 force constants of an adsorbate by finite differences in our DFT code (74 atoms): 424 s on 16 vCPUs (Intel Xeon)."]}